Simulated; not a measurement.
{"step": "Mo(NH2)Cl* → Mo(NH)Cl* + H*", "face": "β-Mo₂N(001)", "about": "Part of a network of reactions for the thermal atomic layer deposition of Mo2N on itself. The slab was cut from the crystal at rev-vdW-DF2's lattice (a = 4.244, c = 7.987 Å), and is 10.3 Å thick, with its lowest 67% of atoms held and Mo and N outermost. In rev-vdW-DF2 it had the lowest surface energy of 12 endings with the film's own formula, of 8 low-index faces that aren't polar, each in its smallest cell. In rev-vdW-DF2's tests of this slab with Cl, CO and an adatom, a finer k-mesh than the energies' moved an energy of adsorption by up to 0.03 eV (1.3%), a wider cell (where the site was the same) by 0.01 eV (0.4%), and more held layers by 0.01 eV (0.6%), where the percentages are of those energies' mean size. In rev-vdW-DF2 3.5% of the bulk crystal's phonon modes are imaginary, down to 125i cm⁻¹, so it may distort, though this slab didn't. By that functional's static energies this ending would take up more N wherever the film is stable, so a lone fragment here binds to a face that would probably be partly covered. Vibrations are taken on a rigid slab, so by the reduced mass the stretch of a bond to one of its N, other than H's, can be a quarter or more too low. The film is taken to be this form of the crystal, though it may grow in another, or be amorphous.", "method": "Plane-wave PAW DFT in our DFT code. rev-vdW-DF2 made the structures and vibrations, from starts that learned potentials proposed, and r²SCAN+rVV10, optB88-vdW and RPBE are single points on those structures. optB88-vdW is close kin to rev-vdW-DF2, so their agreement shows little, and RPBE has no dispersion, so it binds large fragments too weakly. A star marks what is adsorbed. Each fragment is alone in its cell on a clean face, where a film that grows is crowded and rough. Energies are electronic, with no zero-point energy unless they say so. The slab is Mo72N36, with its lowest 72 atoms held, in a cell of 1.08 nm² by 27.5 Å, with a dipole correction. Its k-mesh is 2×2 shifted for structures and 3×3 shifted for energies, which are extrapolated from a Gaussian smearing of 0.2 eV. Each energy had a search for lower electronic states. rev-vdW-DF2's also tested for a magnet, and the other methods have spin only where it found one. Wavenumbers are with the slab held still, so by the reduced mass the stretch of a bond to one of its atoms is too low, by up to about half where that atom is much the lighter. Reactants and products are each at their lowest found, and apart, from runs that aren't among those timed here. Atoms count as bonded within 1.22 times the sum of their covalent radii plus 0.1 Å, and hollows of different stacking aren't told apart.", "search": "The learned potential PET-MAD began 18 scans and 40 guesses with the bonds half made, and refined the lowest, which it also tried at 24 other places. Another learned potential climbed from 32 copies of the lowest tops. DFT tried 2 of the lowest paths, and a lower one may exist. Moves between sites and conformers are taken to be faster than the step. One calculator jumped between all these structures, which is the likely cause of any warning on its trajectory's energy.", "known_errors": ["Against 15 barriers of small molecules on Ru, Rh, Ir and NiAl, derived from measurements (three are those of functionals that match molecular beams, one of them RPBE), the mean absolute error was 0.41 eV (46% of the mean size) in rev-vdW-DF2, 0.50 (55%) in r²SCAN+rVV10, 0.35 (39%) in optB88-vdW and 0.16 (18%) in RPBE. On average rev-vdW-DF2 put the 7 from the gas 0.56 eV (77%) too low, the 5 splittings on the surface 0.29 eV (31%) too low and the 3 recombinations 0.28 eV (22%) too high. In rev-vdW-DF2, 29 differences between them of over 0.2 eV (0.87 on average) were 58% off, and 86% had the right sign. So rev-vdW-DF2 missed our pass mark (0.2 eV and 25%, with differences under 50% off and 85% right in sign). RPBE met it. Trends between faces are barely tested. No measured case had a halogen, a precursor or a large ligand, or was on Mo or a silicide.", "In all 26 whole reactions that were checked against tabulated enthalpies (of metal halides, carbonyls and RuO₄), all four methods put the way from the gaseous precursor to the film too far uphill, by a mean 1.6 to 1.9 eV a molecule (47% to 57% of the mean size). Their spread doesn't show this error, and how it's shared among the steps is unknown.", "A random 162 steps were searched again on PET-MAD alone, about three times as hard and from another seed. In rev-vdW-DF2 its top was over 0.1 eV lower (about 14% of a typical barrier) in 24, and that much higher in 11. Only 10 of the lower ones were converged saddles that lead to the products, and those were at most 0.5 eV lower.", "As a test of the program alone, VASP made r²SCAN+rVV10 single points on the same structures for 1099 steps of smaller fragments without spin. Its barriers differed from our DFT code's by a mean 0.004 eV (0.6% of their mean size), and by at most 0.03."], "outcome": "The top is a saddle that was converged on DFT's forces, with a negative curvature along its mode. DFT relaxations from its two sides gave the structures before and after it. Those could stop at 0.05 eV/Å, so either may be a shelf and no true minimum.", "top_above_the_reactants_eV": {"rev-vdW-DF2": 1.13, "r²SCAN+rVV10": 1.21, "optB88-vdW": 1.24, "RPBE": 1.25, "range": "0.12 eV, 10% of their mean size (0.11 eV without RPBE)"}, "reaction_energy_eV": {"rev-vdW-DF2": -0.12, "r²SCAN+rVV10": -0.07, "optB88-vdW": -0.01, "RPBE": 0.0, "range": "0.12 eV, of values near zero (0.11 eV without RPBE)", "signs": "too near zero to tell"}, "rates": {"about": "By transition-state theory, at kT/h over the highest in free energy of the top and the two sides, with no tunnelling, diffusion or count of equivalent paths. Where two fragments meet, a constant is per site, and is to be multiplied by both coverages. The adsorbate's atoms vibrate harmonically on a rigid slab, with imaginary modes and those under 50 cm⁻¹ raised to that, which understates the entropy of what is loosely bound.", "°C": [200, 300, 400], "forward": {"rev-vdW-DF2_zero_point_change_to_the_top_eV": -0.2, "rev-vdW-DF2_prefactor_over_the_top_at_300_°C_per_s": "1.1e+13", "log10_rate_constant_per_s": {"rev-vdW-DF2": [3.1, 4.9, 6.2], "r²SCAN+rVV10": [2.2, 4.2, 5.6], "optB88-vdW": [2.0, 4.0, 5.4], "RPBE": [1.8, 3.8, 5.3], "range": [1.3, 1.1, 0.9], "range_without_RPBE": [1.1, 0.9, 0.8]}}, "backward": {"rev-vdW-DF2_zero_point_change_to_the_top_eV": 0.01, "rev-vdW-DF2_prefactor_over_the_top_at_300_°C_per_s": "6.6e+12", "log10_rate_constant_per_s": {"rev-vdW-DF2": [-0.6, 1.7, 3.4], "r²SCAN+rVV10": [-1.0, 1.4, 3.1], "optB88-vdW": [-0.6, 1.8, 3.4], "RPBE": [-0.7, 1.7, 3.3], "range": [0.4, 0.4, 0.3], "range_without_RPBE": [0.4, 0.4, 0.3]}}}, "in_rev-vdW-DF2": {"apart": {"Mo(NH2)Cl*": "Mo to 4 Mo; Cl to 1 Mo; N to 1 Mo", "Mo(NH)Cl*": "Mo to 4 Mo; Cl to 1 Mo; N to 1 Mo", "H*": "H to 4 Mo"}, "along_the_path": {"before": {"eV_against_the_top_on_the_structures_mesh": -1.04, "parting_N3–H5_Å": 1.03, "bonded": "Mo to 4 Mo; Cl to 1 Mo; N to 1 Mo"}, "top": {"eV_against_the_top_on_the_structures_mesh": 0.0, "parting_N3–H5_Å": 1.43, "bonded": "Mo to 4 Mo; Cl to 1 Mo; N to 1 Mo; H to 1 Mo"}, "after": {"eV_against_the_top_on_the_structures_mesh": -1.2, "parting_N3–H5_Å": 2.93, "bonded": "Mo to 4 Mo; Cl to 1 Mo; N to 1 Mo; H to 4 Mo"}}, "at_the_top": {"bonds_to_the_slab_Å": {"Mo1–Mo(s)": [2.54, 2.73, 2.77, 2.92], "Cl2–Mo(s)": [2.54], "N3–Mo(s)": [2.12], "H5–Mo(s)": [1.93]}, "own_bonds_Å": {"Mo1–Cl2": 2.36, "Mo1–N3": 1.93, "N3–H4": 1.03}, "bader_charge_e": -0.68, "bader_charges_e": {"Mo1": 0.67, "Cl2": -0.58, "N3": -1.13, "H4": 0.37, "H5": -0.01}, "work_function_eV": {"clean": 4.15, "with_it": 4.02}, "d_band_centre_of_the_bonded_atoms_when_clean_eV": -0.3, "largest_move_of_a_slab_atom_Å": 0.19, "wavenumbers_cm-1": "1334i 95 105 118 174 181 238 318 400 501 631 646 972 1282 3371", "structure_Å": "Mo1 0.00 0.00 1.56; Cl2 1.69 1.50 2.26; N3 -1.32 -1.39 1.81; H4 -1.26 -2.20 2.43; H5 -2.55 -1.75 1.19; Mo(s) 1.70 1.51 -0.28; Mo(s) -1.36 -1.53 -0.31; Mo(s) 1.55 -1.40 -0.20; Mo(s) -1.20 1.41 -0.18"}}, "doubts": ["Some of these results are doubtful; see the notes after them."], "notes_on_the_results": {"doubts": ["Mo(NH2)Cl* had the program's warning on its electronic state: density in vacuum."]}, "run_times": ["a search for a fragment's poses with the learned potential PET-MAD (113 atoms): 488 s on 16 vCPUs (AMD EPYC).", "a search for a step's saddles with the learned potential PET-MAD (113 atoms): 712 s on 16 vCPUs (AMD EPYC).", "rev-vdW-DF2 search for a saddle and its ends in our DFT code, with the learned potential PET-MAD choosing the steps (113 atoms): 2,333 s on 16 vCPUs (Intel Xeon).", "rev-vdW-DF2 relaxation of a slab in our DFT code (108 atoms): 56 s on 16 vCPUs (AMD EPYC).", "rev-vdW-DF2 single point on a slab in our DFT code, with a search for lower electronic states, 3 runs (108 to 113 atoms): 31 to 1,487 s each on 16 vCPUs (AMD EPYC, Intel Xeon).", "r²SCAN+rVV10 single point on a slab in our DFT code, with a search for lower electronic states, 2 runs (108 to 113 atoms): 227 to 588 s each on 16 vCPUs (AMD EPYC, Intel Xeon).", "optB88-vdW single point on a slab in our DFT code, with a search for lower electronic states, 2 runs (108 to 113 atoms): 95 to 97 s each on 16 vCPUs (AMD EPYC, Intel Xeon).", "RPBE single point on a slab in our DFT code, with a search for lower electronic states, 2 runs (108 to 113 atoms): 74 to 122 s each on 16 vCPUs (Intel Xeon).", "searches for saddles and their ends with a learned potential, and not DFT (113 atoms): 18 s on one shared H100.", "rev-vdW-DF2 force constants of an adsorbate by finite differences in our DFT code (113 atoms): 629 s on 16 vCPUs (AMD EPYC)."]}